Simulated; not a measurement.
{"formula": "NiPt3Ga", "space_group": "Cmcm", "property": "magnetic ground state among collinear orders", "method": {"name": "r²SCAN", "program": "dft", "known_error": "On metals of V to Ni other than oxides and halides in our tests, it told rightly whether a magnet has a net moment or is an antiferromagnet in 82 of 96, made strong magnets' net moments 14% too large on average, and gave moments to 13 of 22 that have no magnetic order. Its competing phases and elements may have used any of our builds. Put on one zero, their energies agreed within 0.13 meV per atom in nine of ten, but about one magnetic run in fifty ended in another state."}, "notes": ["The moments are spins alone, and a site's is that within a sphere whose radius is about 0.4 of its atom's shortest bond.", "A label such as Pt1 counts that element's sites, in the structure's order.", "The values with spin–orbit coupling rest on a further run, with no atom moved and the spins started along c. All the others leave it out.", "Moments that are too large can reverse the polarisation's sign, as they do in iron.", "In our tests r²SCAN made most magnetic metals' net moments too large, a few by over half. A weak moment can be several times too large, and even a large one may not be real."], "caution": "Some of these results are doubtful; see the notes after them.", "structure": {"cell": {"a": 3.939, "b": 18.175, "c": 3.934}, "sites": [["Ni", "4c", 0, 0.1521, 0.25], ["Pt", "4c", 0, 0.558, 0.25], ["Pt", "4c", 0, 0.7495, 0.25], ["Pt", "4c", 0, 0.9438, 0.25], ["Ga", "4c", 0, 0.3491, 0.25]], "relaxed_in": "r²SCAN", "starting_structure": "a calculated one from the Alexandria database"}, "values": {"magnetic_order": "ferromagnetic", "kind_of_order_is_decided_in_this_method": true, "net_moment_μB_per_formula_unit": 1.21, "magnetisation_T": 0.2, "site_moments_μB": {"Ni": 0.88, "Pt1": 0.13, "Pt2": 0.15, "Pt3": 0.13}, "spin_polarisation_at_fermi_level_percent": -35, "with_spin_orbit": {"sizes_of_spin_moments_μB": {"Ni": 0.81}, "net_spin_moment_μB_per_formula_unit": 1.06}, "without_it_on_the_same_k_points": {"sizes_of_spin_moments_μB": {"Ni": 0.85}, "net_spin_moment_μB_per_formula_unit": 1.11}, "list_of_orders": [{"order": "parallel spins", "energy_meV_per_magnetic_atom": 0}, {"order": "spins opposed in all of the Ni–Ni pairs at 3.93 Å, half at 4.52 Å and half at 5.89 Å", "energy_meV_per_magnetic_atom": 9.9}, {"order": "spins opposed in none of the Ni–Ni pairs at 3.93 Å, none at 4.52 Å and all at 5.89 Å", "energy_meV_per_magnetic_atom": 10.0}, {"order": "spins opposed in 1/4 of the Ni–Ni pairs at 3.93 Å, 1/4 at 4.52 Å and 1/4 at 5.89 Å", "energy_meV_per_magnetic_atom": 12.1}]}, "ground_state": {"method": "r²SCAN", "program": "dft", "energy_above_hull_meV_per_atom": 5}, "notes_on_the_results": {"notes": ["By their coarse meshes of k-points, the list's energies can be several meV off.", "The polarisation is averaged over about 0.1 eV, and is negative since it favours the minority spin.", "This is the lowest state found from ten collinear starts. The list's distances and energies, per Ni, are from rougher runs with fewer k-points, on the structure relaxed from parallel spins. With the two compared states relaxed and with the full k-points, the best other state of short period lies 12.4 meV per Ni higher. An order that turns over less often, as with two layers up and two down, or unevenly, as with one spin in four, lies closer to parallel spins, at +9.7 meV per Ni with the full k-points, but isn't counted as the best other state. The list leaves out further states, from +22 up."]}}